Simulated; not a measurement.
{"formula": "TiAgZn4", "space_group": "P4/mmm", "property": "relaxed structure and formation energy", "method": {"name": "r²SCAN", "program": "dft", "known_error": "On alloys and other crystals with few anions or none in our tests, it missed measured formation enthalpies by 0.05 eV per atom and volumes by 1.5% on average. Its competing phases and elements may have used any of our builds. Put on one zero, their energies agreed within 0.13 meV per atom in nine of ten, but about one magnetic run in fifty ended in another state."}, "notes": ["The hull is built from a list of measured and predicted phases of these elements, in the same method. Most of those were relaxed by a learned potential and then loosely by DFT, which in a few left the potential's cell as it was.", "In our tests the cohesive energies of 22 transition metals missed by 0.4 eV per atom on average, and a compound carries its elements' errors in proportion.", "The states at the Fermi level are averaged over about 0.1 eV.", "A label such as Zn1 counts that element's sites, in the structure's order.", "The formation energy is relative to ω-Ti (lower in r²SCAN than its usual form), fcc Ag and hcp Zn.", "Our list of phases has no other structure of this formula, so none was compared.", "r²SCAN can give a metal moments that are too large, or that the real one lacks, and can choose the wrong order."], "caution": "Some of these results are doubtful; see the notes after them.", "structure": {"cell": {"a": 2.864, "c": 10.922}, "sites": [["Ti", "1a", 0, 0, 0], ["Ag", "1d", 0.5, 0.5, 0.5], ["Zn", "2g", 0, 0, 0.3274], ["Zn", "2h", 0.5, 0.5, 0.1735]], "relaxed_in": "r²SCAN", "before_relaxation": {"source": "a calculated one from the Alexandria database", "space_group": "P4/mmm", "cell": {"a": 2.876, "c": 11.201}, "sites": [["Ti", "1a", 0, 0, 0], ["Ag", "1d", 0.5, 0.5, 0.5], ["Zn", "2g", 0, 0, 0.3256], ["Zn", "2h", 0.5, 0.5, 0.1684]]}}, "values": {"formation_energy_eV_per_atom": -0.122, "energy_above_hull_meV_per_atom": 47, "cohesive_energy_eV_per_atom": 2.36, "band_gap_eV": 0.0, "states_at_fermi_level_per_eV_per_atom": 0.28, "unenhanced_sommerfeld_coefficient_mJ_per_K2_per_mol_of_atoms": 0.65, "density_g_per_cm3": 7.73, "volume_Å3_per_atom": 14.93, "magnetic_order": "antiferromagnetic", "kind_of_order_is_decided_in_this_method": false, "net_moment_μB_per_formula_unit": 0.0, "dimensions_of_bonding": 3, "is_polar": false, "nearest_neighbours_Å": {"Zn–Zn": 2.63, "Ag–Zn": 2.77, "Ti–Zn": 2.77}, "neighbours": {"Ti": "8 Zn at 2.77 Å and 4 Ti at 2.86 Å [cuboctahedron]", "Ag": "8 Zn at 2.77 Å and 4 Ag at 2.86 Å [cuboctahedron]", "Zn1": "8 Zn (4 at 2.63 and 4 at 2.86 Å) and 4 Ag at 2.77 Å [cuboctahedron]", "Zn2": "8 Zn (4 at 2.63 and 4 at 2.86 Å) and 4 Ti at 2.77 Å [cuboctahedron]"}, "lowest_mixture_of_other_formulas": [{"formula": "AgZn2", "space_group": "Fd-3m", "share_of_atoms": 0.5, "formation_energy_eV_per_atom": -0.048, "structure_is_by_analogy": true}, {"formula": "TiZn2", "space_group": "P6_3/mmc", "share_of_atoms": 0.5, "formation_energy_eV_per_atom": -0.29, "structure_is_from": "the Materials Project"}], "energy_above_that_mixture_meV_per_atom": 47}, "notes_on_the_results": {"notes": ["DFT reaches this structure both by itself and after a learned potential has taken the relaxation's first steps. No distortion of lower symmetry was looked for, except any that an order of spins or orbitals brings, so the crystal may be unstable against one.", "The magnetic order is undecided, since the lowest states are too close to rank with confidence."]}, "run_times": {"relaxation_and_ground_state": ["The learned potential PET-MAD, first guess at the structure, which DFT may not use (6 atoms): 11 s on 4 vCPUs (AMD EPYC).", "r²SCAN single point, 14 runs: from 4 s (6 atoms, 392 k-points, light settings) to 1.9 min (6 atoms, 972 k-points, spin-polarised) on 4 vCPUs, summing to 7.5 min.", "r²SCAN single point, 4 runs (spin-polarised): from 21 s (12 atoms, 576 k-points) to 79 s (24 atoms, 288 k-points) on 16 vCPUs (Intel Xeon), summing to 2.7 min.", "r²SCAN relaxation, 5 runs (spin-polarised): from 12 s (6 atoms, 400 k-points, 6 steps) to 76 s (24 atoms, 112 k-points, 5 steps) on 16 vCPUs, summing to 2.9 min.", "r²SCAN relaxation (6 atoms, 196 k-points, spin-polarised, 6 steps): 24 s on 4 vCPUs (Intel Xeon).", "r²SCAN single point with band energies (12 atoms, 576 k-points, bands at 147 k-points, spin-polarised): 17 s on 16 vCPUs (AMD EPYC).", "Together these used 2.1 vCPU-hours."]}}